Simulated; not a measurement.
{"material": "amorphous Hf₉₃Al₇ oxynitride with 31% N", "nominal_atomic_percent": {"Al": 2.59, "Hf": 34.43, "N": 19.52, "O": 43.46}, "how_its_cells_were_made": "The learned potential PET-MAD-S 1.6 cooled 6 melts of about 99 atoms (starting temperature 4200 to 4500 K) at 93 to 99 K/ps, with its pressure corrected to DFT's, to 45% of their starting temperature, and then to 300 K in a few ps. VASP, in r²SCAN+rVV10 without spin, then relaxed each glass's atoms and volume at 0 K. Springs kept the hot anions from pairing. So fast a quench leaves more disorder than a real glass has, and the composition may really crystallise or unmix.", "cell": "Number 5 of 6. One cell's values scatter about the glass's.", "atoms_in_the_cell": {"Al": 3, "Hf": 33, "N": 19, "O": 42}, "structure": {"method": "A learned potential's quench, last relaxed in r²SCAN+rVV10 by our DFT code.", "cubic_cell_side_angstrom": 10.669, "positions_angstrom": {"Al": [[8.39, 0.71, 4.04], [9.86, 9.73, 8.22], [3.64, 3.45, 9.18]], "Hf": [[0.89, 5.16, 7.83], [3.19, 1.79, 1.59], [4.09, 9.5, 0.37], [1.56, 2.32, 6.58], [9.08, 4.2, 5.45], [7.01, 9.9, 8.6], [3.94, 5.6, 6.41], [1.64, 4.55, 0.98], [2.53, 10.54, 4.84], [8.49, 7.1, 7.81], [5.64, 8.96, 5.96], [5.72, 2.4, 5.4], [1.23, 9.87, 1.83], [10.36, 8.88, 5.09], [8.39, 9.08, 0.95], [8.9, 2.21, 7.93], [3.25, 7.57, 3.82], [6.05, 10.05, 3.02], [8.72, 5.15, 10.4], [4.53, 4.84, 2.73], [9.91, 6.3, 2.66], [6.55, 4.3, 8.1], [4.27, 0.74, 7.84], [1.56, 4.84, 4.38], [3.25, 6.41, 9.63], [0.03, 7.58, 10.13], [6.14, 6.82, 0.96], [1.32, 1.25, 9.81], [0.27, 2.41, 2.89], [7.49, 3.63, 2.7], [1.85, 8.59, 7.56], [5.82, 1.53, 10.62], [8.91, 1.79, 0.47]], "N": [[2.64, 2.0, 8.42], [5.15, 10.5, 9.49], [8.29, 6.89, 1.07], [8.87, 8.72, 9.5], [2.45, 0.1, 0.36], [2.46, 6.61, 7.56], [7.9, 3.27, 9.38], [0.35, 4.42, 2.77], [3.49, 5.54, 4.38], [1.95, 7.99, 9.75], [4.87, 0.47, 1.51], [10.32, 8.27, 7.15], [10.46, 3.23, 7.15], [2.02, 4.59, 9.48], [6.84, 8.25, 7.48], [5.74, 3.47, 3.72], [9.96, 5.95, 8.93], [1.33, 2.55, 0.8], [9.0, 2.46, 3.82]], "O": [[2.17, 0.94, 3.08], [3.55, 9.67, 7.11], [2.37, 4.22, 6.45], [6.7, 8.76, 4.38], [0.04, 5.4, 5.65], [0.1, 5.96, 0.71], [9.22, 10.42, 5.19], [10.03, 1.58, 9.52], [8.07, 10.36, 2.56], [1.19, 2.77, 4.64], [8.5, 5.15, 3.73], [6.61, 0.89, 4.31], [7.59, 2.82, 6.45], [2.93, 3.63, 2.55], [0.83, 9.85, 3.74], [0.78, 10.15, 8.78], [6.34, 8.86, 1.29], [5.4, 4.19, 6.36], [4.81, 7.6, 10.29], [7.66, 0.24, 10.47], [6.3, 4.87, 1.45], [8.01, 5.35, 6.8], [9.43, 7.71, 3.9], [3.82, 1.53, 5.76], [10.29, 0.73, 1.53], [1.24, 0.38, 6.25], [5.32, 2.5, 8.55], [4.27, 9.63, 4.24], [4.49, 7.38, 5.69], [7.17, 5.93, 9.3], [1.98, 8.54, 5.39], [4.97, 6.91, 2.63], [8.61, 0.22, 7.78], [3.4, 5.6, 0.91], [10.42, 8.61, 1.25], [1.36, 6.74, 3.38], [7.1, 2.14, 1.39], [6.03, 0.18, 6.93], [2.92, 8.74, 2.06], [4.58, 4.99, 8.62], [4.25, 2.86, 0.14], [9.11, 3.71, 1.14]]}}, "density": {"method": "The volume that VASP's r²SCAN+rVV10 gave after the learned potential's quench.", "known_error": "It was 4% from the measured density (root mean square) in 45 oxide glasses and dense films.", "g_per_cm3": 9.45}, "thermal_conductivity": {"method": "Calculated by the harmonic theory of Allen and Feldman, in r²SCAN+rVV10 without spin, by our plane-wave PAW DFT code. That relaxed the cell's atoms again at its volume, to 0.003 eV/Å, and found its force constants by perturbation theory, at 500 eV and Γ. They were interpolated to 4×4×4 wavevectors, with the long-ranged forces of the Born charges. A mode's diffusivity sums its couplings to the others by the heat flux, and we gave that sum's delta function a Gaussian's standard deviation of 1.2 meV, which is four spacings of the lower half of the modes. The modes have Bose–Einstein statistics, and the structure is frozen at every temperature. Anharmonicity, the long free paths of sound waves, any electrons' heat and a film's interfaces are left out.", "known_error": "It usually reads low, and it failed its check on films. For about 55 bulk oxide glasses at room temperature, it gave a median 0.8 of the measured value, and 0.65 to 1.1 for eight in ten. About a quarter of those were measured as diffusivities, which we multiplied by our own heat capacities. For 19 oxide and nitride films the median was 0.8 too, but that range was 0.5 to 1.6, and it predicted the changes between one laboratory's films no better than assuming none. In–Zn and In–Ga–Zn oxides read 0.45 to 0.75, and no oxide of Hf or Zr could be checked. Other temperatures are nearly unchecked, and the cold values can be much lower still, as Si₃N₄'s was at 100 K.", "at_300_k_w_per_m_k": 0.804, "along_x_y_and_z_at_300_k_w_per_m_k": [0.813, 0.803, 0.795], "by_temperature_w_per_m_k": {"100 K": 0.41, "150 K": 0.551, "200 K": 0.661, "250 K": 0.743, "300 K": 0.804, "400 K": 0.881, "500 K": 0.924, "600 K": 0.95}}, "dielectric_response": {"method": "Perturbation theory in r²SCAN+rVV10 by our DFT code, on a shifted 2×2×2 mesh, with the ions' part from the harmonic modes at Γ. One soft mode can dominate that part in a cell.", "known_error": "These weren't themselves checked against measurements. In 356 oxide cells both constants were a median 2% above those of a method in VASP, whose static constant erred by about 25% against measured oxides. That one was 1.6 to 1.8 times too high for five of nine films with much La or Zr, and only 0.4 to 0.6 of the four highest measured constants, those of Nb₂O₅, SrTa₂O₆, LaLuO₃ and a bismuth borate.", "electronic_dielectric_constant": 5.22, "static_dielectric_constant": 21.8, "mean_born_charges_e": {"Al": 2.85, "Hf": 4.9, "N": -3.16, "O": -2.62}}, "run_times": ["r²SCAN+rVV10 relaxation, perturbation theory with a field and Allen–Feldman sums in our DFT code (97 atoms): 1,047 s on 16 vCPUs (AMD EPYC)."]}